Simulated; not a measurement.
{"formula": "KNd(SO4)2", "space_group": "P-1", "property": "large polarons", "method": {"name": "r²SCAN, by Fröhlich's model and Feynman's solution of it, from the band masses, the Born charges and the vibrations at Γ", "program": "our DFT code", "known_error": "In our tests on six simple semiconductors and halides, the electrons' coupling lay within 20% of the value that follows from measurements in five (listed by Devreese, arXiv:cond-mat/0004497) and was half of it in CuCl (whose measured phonon we took from memory), and holes, edges of d or f bands and compounds of Pb, Bi or Po weren't tested; none of those tests used our PAW files with 4f in the core."}, "notes": ["With 4f held in the core, the band edges are those of the other electrons, and the real crystal may have a 4f level between them.", "Masses are in electron masses, at the polar phonons' energy from each band edge, and α is the Fröhlich coupling. The model leaves out short-range forces, which can trap a carrier whatever its α.", "Here k is in the reciprocal vectors of the cell that is given.", "The remaining notes are on the crystal's structure and ground state.", "Nd is calculated as trivalent, with its 4f electrons held in the core, so their moment and levels are left out. Its PAW file is pslibrary's, regenerated with an added f projector that was set by agreement with VASP.", "The gap in r²SCAN is usually too narrow, but the 4f levels that are left out, above all Pr's and Tb's, can really lie inside a wide gap, and make the real one narrower still."], "structure": {"cell": {"a": 5.427, "b": 6.955, "c": 8.447, "alpha": 86.06, "beta": 88.56, "gamma": 88.26}, "sites": [["K", "2i", 0.2487, 0.1512, 0.3131], ["Nd", "2i", 0.185, 0.3187, 0.7961], ["S", "2i", 0.2581, 0.6731, 0.4309], ["S", "2i", 0.2788, 0.8014, 0.954], ["O", "2i", 0.037, 0.8061, 0.4248], ["O", "2i", 0.123, 0.6395, 0.9136], ["O", "2i", 0.164, 0.8783, 0.0978], ["O", "2i", 0.2225, 0.5359, 0.3069], ["O", "2i", 0.2758, 0.5773, 0.5904], ["O", "2i", 0.288, 0.9507, 0.8222], ["O", "2i", 0.4673, 0.2737, 0.0136], ["O", "2i", 0.4828, 0.7848, 0.3927]], "relaxed_in": "r²SCAN", "starting_structure": "a calculated one from the Materials Project"}, "values": {"electron_frohlich_coupling": 12.0, "electron_polaron_binding_meV": null, "electron_polaron_mass_m_e": null, "hole_frohlich_coupling": 16.0, "hole_polaron_binding_meV": null, "hole_polaron_mass_m_e": null, "mean_longitudinal_polar_phonon_meV": 46}, "ground_state": {"method": "r²SCAN", "program": "our DFT code", "energy_above_hull_meV_per_atom": 5, "magnetic_order_without_4f_moments": "none"}, "notes_on_the_results": {"notes": ["ε∞ is 2.74 and ε₀ is 8.43, and 1/ε∞ − 1/ε₀, as a mean over directions, is 0.245. The longitudinal polar modes that screen most lie between 20 and 151 meV. One mean stands for them only roughly.", "Electrons, at a point near k = (0.16, 0.11, −0.35): the conductivity mass is 4.9, and α uses ⟨√m⟩² = 7.1. Summed over the polar modes, α is 11.97, and with a mean phonon of 46 meV the length √(ħ/2mω) is 3.4 Å. The polaron is bound by 836 meV, and its mass is 2800. With the band's anisotropy, the coupling adds to the polaron's mass, to first order, as α = 18.53 would in a round band. By direction and band, the masses run from about 1.7 to 35 or more, so one mass stands for them only roughly. The polaron's binding and mass count as no value, since so strongly coupled a carrier may well trap itself and hop, which a large polaron's model doesn't describe. Many carriers would lie further from the edge than the band was followed, so the conductivity mass and the polaron's mass are rough.", "Holes, at Γ: the conductivity mass is 11, and α uses ⟨√m⟩² = 13. Summed over the polar modes, α is 16.00, and with a mean phonon of 46 meV the length √(ħ/2mω) is 2.6 Å. The polaron is bound by 1370 meV, and its mass is 20000. With the band's anisotropy, the coupling adds to the polaron's mass, to first order, as α = 23.07 would in a round band. By direction and band, the masses run from about 3.3 to 90 or more, so one mass stands for them only roughly. The polaron's binding and mass count as no value, since so strongly coupled a carrier may well trap itself and hop, which a large polaron's model doesn't describe. Many carriers would lie further from the edge than the band was followed, so the conductivity mass and the polaron's mass are rough. Another valley at a point near k = (−0.49, 0.1, 0.07), 0.11 eV further from the gap, is left out.", "Each band within 0.12 eV of an edge is calculated out to 0.4 Å⁻¹ from it, and interpolated smoothly between the calculated directions. The conductivity mass is from the carriers' mean squared speed in those bands, by Boltzmann's weights. Their kT is set to two fifths of the phonons' energy, so that a parabolic band's current would be carried at that energy.", "For the coupling and the range of masses, a band is taken as a parabola in each direction, which understates α and the polaron's mass where it flattens further out. Where it doesn't reach the phonons' energy, the parabola is fitted where it comes nearest to that, and is rough. In the coupling, a split-off band counts by its Boltzmann factor at 300 K, or is left out if it's over 0.04 eV away and flat in some direction. A polaron's mass is the conductivity mass times the factor that Feynman's whole solution gives for the ellipsoid that best fits its band.", "The remaining notes are on the crystal's structure and ground state.", "The crystal lies 5 meV per atom above another structure of this formula, a measured one (COD 1540153) in space group P2_1/c."]}, "run_times": {"this_property": ["Our DFT code, r²SCAN DFPT Γ-point phonons, permittivity and Born charges with their ground state (24 atoms, 36 k-points): 15 min on 16 vCPUs (AMD EPYC).", "Our DFT code, r²SCAN single point with band energies, 5 runs (24 atoms, 36 k-points): from 6 s (bands at 7 k-points) to 30 s (bands at 392 k-points) on 16 vCPUs (AMD EPYC), summing to 75 s.", "Together these used 4.4 vCPU-hours."]}}